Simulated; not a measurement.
{"molecule": "Fe(OH)2", "what": "The cross section and rate for the ionisation of dihydroxoiron by electrons, with its polarisability, in the gas", "formula": "H2FeO2", "ligands": {"OH": "hydroxo"}, "about": "Each species is calculated as one molecule in vacuum, in its lowest form found. Molecules are chosen to fill series, and some have never been made.", "series": ["The ions of M(OH)2, in the gas", "The ions of Fe(OH)X, in the gas", "The ions of FeX2, in the gas", "The ions of FeCp₂₋ₙ(OH)ₙ, in the gas"], "method": {"structure": "The lowest form found of the neutral, a quintet, from starts that the learned potential OrbMol-v2 proposed. It was relaxed in ωB97X-D3(BJ), in PySCF.", "cross_section": "The binary-encounter-Bethe (BEB) model of Kim and Rudd (Phys. Rev. A 50, 3954), a formula with no fitted constant, on the binding and kinetic energies of Hartree–Fock orbitals from PySCF 2.15.1. Those are in def2-TZVP. The level with the largest share (94%) of the orbital that ωB97X-D3(BJ)'s ion lacks is moved to ωB97M-V's vertical ionisation energy, as is any that lies above that, and the others keep Hartree–Fock's energies, which are often too deep. The rates depend strongly on those levels, so they're rougher than the peak. It's the total over all the ions that a collision gives, but leaves out excitation followed by autoionisation. Orbitals of like energies are listed together. Atoms beyond Ne have that basis uncontracted, and SBKJC core potentials, after Huo and Kim (Chem. Phys. Lett. 319, 576). Ionisation from those cores is left out.", "on_G₀W₀'s_levels": "The same sum, on ωB97X-D3(BJ)'s orbitals in that basis, with their binding energies from PySCF's G₀W₀ (density-fitted, by analytic continuation), and with no level moved. Each estimates a band of the photoelectron spectrum, without spin–orbit coupling, though beyond about 20 eV a real band often breaks up into satellites. Levels that DFT puts deeper than 40 eV only keep DFT's energies, and are marked so. A level's make-up is Löwdin's, in the free atoms' orbitals. Each spin has levels of its own, which only roughly stand for the ion's multiplets.", "dipole_and_polarisability": "ωB97M-V without its VV10 term, in PySCF, with all electrons in x2c-TZVPPall and diffuse functions. The polarisability is the electronic part alone, from the dipole in small static fields."}, "checks_against_measurements": ["On 1 measured peak cross section of a transition metal's compound, BEB on Hartree–Fock's levels is off by 0.30 Å² (2.0%), but that is too few to judge. BEB on G₀W₀'s levels is off by 9.7%.", "The rates, and the cross sections away from the peak, aren't checked.", "On 23 measured first photoelectron bands of transition metals' compounds (mostly closed shells), G₀W₀ is off by a mean of 0.25 eV (2.6%) and at most 0.7 eV, which passes the limit of 5% that was set beforehand. Their deeper levels aren't checked.", "On 16 measured polarisabilities (of hydrides, halides, three metallocenes and OsO4), ωB97M-V is off by a mean of 0.31 Å³ (3.6%), which passes the limit of 6% that was set beforehand, as do its trends. It had no case like this one, so this counts as unchecked."], "vertical_ionisation_energy_eV": {"ωB97M-V": 9.52, "PBE0-D3(BJ)": 9.25, "r²SCAN-D4": 8.9, "B2GP-PLYP-D3(BJ)": 9.48, "CCSD(T)": 9.31}, "Hartree–Fock_orbitals_[binding_eV,kinetic_eV,electrons]": [[12.0, 76.5, 2], [12.5, 57.4, 2], [12.5, 173.8, 1, "moved to the ionisation energy"], [12.7, 58.1, 1], [12.7, 65.4, 2], [13.3, 58.5, 1], [15.1, 107.3, 1], [16.4, 192.7, 1], [16.6, 67.2, 1], [16.8, 54.8, 1], [17.7, 52.9, 1], [17.7, 196.2, 1], [19.0, 179.1, 2], [19.9, 122.1, 1], [34.3, 73.6, 4], [67.3, 101.6, 1], [69.2, 102.9, 2], [80.2, 104.7, 2], [82.3, 106.4, 1], [110.0, 55.8, 1], [120.4, 56.8, 1], [557.9, 794.4, 4]], "BEB_cross_section_Å²": {"10 eV": 0.0094, "12 eV": 0.0517, "15 eV": 0.61, "20 eV": 1.85, "30 eV": 3.86, "50 eV": 5.81, "70 eV": 6.53, "100 eV": 6.79, "200 eV": 6.07, "500 eV": 3.99, "1000 eV": 2.54}, "its_peak": {"eV": 100, "Å²": 6.79}, "BEB_rate_coefficient_for_Maxwellian_electrons_m³_per_s": {"kT = 2 eV": {"value": 8.5e-17, "with_the_methods'_highest_and_lowest_ionisation_energies": [8.5e-17, 9.6e-17]}, "kT = 3 eV": {"value": 8.5e-16, "with_the_methods'_highest_and_lowest_ionisation_energies": [8.5e-16, 9e-16]}, "kT = 5 eV": {"value": 6.5e-15, "with_the_methods'_highest_and_lowest_ionisation_energies": [6.5e-15, 6.7e-15]}, "kT = 10 eV": {"value": 3.8e-14, "with_the_methods'_highest_and_lowest_ionisation_energies": [3.8e-14, 3.9e-14]}}, "on_G₀W₀'s_levels": {"G₀W₀_levels_[binding_eV,kinetic_eV,electrons,make-up]": [[9.3, 182.4, 1, "100% Fe 3d"], [10.4, 104.7, 2, "74% O 2p, 21% Fe 3d"], [11.1, 93.1, 1, "59% O 2p, 25% Fe 3d"], [11.2, 59.0, 2, "96% O 2p"], [11.6, 61.6, 2, "94% O 2p"], [12.0, 191.8, 1, "100% Fe 3d"], [12.1, 64.4, 1, "86% O 2p"], [12.6, 116.2, 1, "49% O 2p, 38% Fe 3d"], [13.0, 195.4, 1, "100% Fe 3d"], [13.9, 146.8, 1, "67% Fe 3d, 29% O 2p"], [14.2, 152.3, 1, "75% Fe 3d, 24% O 2p"], [15.8, 57.1, 1, "77% O 2p"], [16.1, 69.9, 1, "68% O 2p"], [16.8, 57.3, 1, "70% O 2p"], [17.4, 80.5, 1, "58% O 2p, 26% Fe 3d"], [29.9, 74.4, 4, "77% O 2s"], [61.6, 102.5, 3, "99% Fe 3p", "DFT's"], [66.5, 104.3, 2, "100% Fe 3p", "DFT's"], [67.8, 104.9, 1, "99% Fe 3p", "DFT's"], [97.1, 55.6, 1, "99% Fe 3s", "DFT's"], [102.1, 56.4, 1, "99% Fe 3s", "DFT's"], [521.9, 793.9, 4, "100% O 1s", "DFT's"]], "BEB_cross_section_Å²": {"10 eV": 0.0148, "12 eV": 0.235, "15 eV": 1.12, "20 eV": 2.68, "30 eV": 4.9, "50 eV": 7.07, "70 eV": 7.83, "100 eV": 8.08, "200 eV": 7.18, "500 eV": 4.7, "1000 eV": 2.99}, "its_peak": {"eV": 98, "Å²": 8.08}, "BEB_rate_coefficient_for_Maxwellian_electrons_m³_per_s": {"kT = 2 eV": 1.7e-16, "kT = 3 eV": 1.4e-15, "kT = 5 eV": 9.6e-15, "kT = 10 eV": 5e-14}, "agreement": "Its first level, at 9.26 eV, is 3% below ωB97M-V's vertical ionisation energy. Its peak is 19% above that on Hartree–Fock's levels, and its rate at kT = 3 eV is 69% above theirs."}, "in_ωB97M-V": {"dipole_moment_D": 1.44, "mean_polarisability_Å³": 5.23}, "atoms_in_ωB97X-D3(BJ)_Å": "Fe 0.000 0.000 0.000; O -1.347 1.173 0.134; H -1.453 1.930 0.707; O 1.300 -1.226 -0.125; H 2.041 -1.284 -0.725", "run_times": ["ωB97X-D3(BJ) relaxations of a neutral species, with its vibrations, and its single points in four functionals and with spin–orbit coupling, and its ions at that structure, its Hartree–Fock orbitals and its dipole in small fields, in PySCF (5 atoms): 701 s on 4 vCPUs (AMD EPYC).", "ωB97X-D3(BJ) single points of a neutral and its cation, with the neutral's Hartree–Fock orbitals and G0W0 levels, in PySCF (5 atoms): 45 s on 4 vCPUs (Intel Xeon)."]}